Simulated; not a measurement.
{"formula": "TaNb2Mo3", "space_group": "P4/mmm", "property": "surface energy and work function", "of": {"face": "(1 0 3)", "termination": "TaNb2Mo3, with TaNb2Mo3 at 2.28 Å beneath it as cut"}, "method": {"name": "r²SCAN on a slab", "program": "dft", "known_error": "In our r²SCAN tests, work functions were 0.2 eV too low on average and up to 0.7 (37 faces of 16 crystals), and five elements' mean surface energies within 21% of measurement; compounds' are untested."}, "notes": ["The surface stress is rough: in our test on one face of a metal, it went from 0.8 to 1.9 N/m with the mesh and the thickness.", "The cut breaks 18.2 Nb–Mo (2.78 to 2.79 Å), 13.7 Mo–Mo (3.22 Å), 9.1 Ta–Mo (2.79 Å), 6.8 Nb–Nb (3.22 Å), 4.6 Ta–Nb (3.22 Å) and 2.3 Ta–Ta (3.22 Å) bonds per nm², for the two new faces together.", "The slab is bare and stoichiometric. A learned potential (PET-OMat) chose its cut and starting positions, from which r²SCAN relaxed it. A reconstruction may have been missed, and no other thickness was tried.", "The values leave out spin–orbit coupling."], "values": {"surface_energy_J_per_m2": 2.8, "work_function_eV": 4.54, "tensile_surface_stress_averaged_over_directions_N_per_m": 3.8, "outer_atoms_move_out_from_slab_middle_A": {"Nb": -0.05, "Mo": -0.05, "Ta": -0.08}}, "structure": {"cell": {"a": 3.217, "c": 9.659}, "sites": [["Ta", "1a", 0, 0, 0], ["Nb", "2g", 0, 0, 0.3331], ["Mo", "1d", 0.5, 0.5, 0.5], ["Mo", "2h", 0.5, 0.5, 0.1669]], "relaxed_in": "r²SCAN", "starting_structure": "a calculated one from the Open Quantum Materials Database", "slab": {"atoms": 30, "thickness_A": 11.4, "surface_cell": {"a": 3.22, "b": 13.65, "gamma": 90.0}}}, "ground_state": {"method": "r²SCAN", "program": "dft", "energy_above_hull_meV_per_atom": 2, "magnetic_order": "none"}, "run_times": {"this_property": ["The learned potential PET-OMat, first guess at the structure, which DFT may not use (6 atoms): 8 s on 4 vCPUs (AMD EPYC).", "The learned potential PET-OMat, screening and relaxations of candidate slabs, 3 runs (at most 112 atoms): from 23 s (1 face) to 2.4 min (14 faces) on 16 vCPUs, summing to 4.4 min.", "r²SCAN relaxation in a fixed cell, 5 runs (cell with vacuum): from 18 s (12 atoms, 144 k-points, 4 steps) to 3.8 min (60 atoms, 24 k-points, 7 steps) on 16 vCPUs (Intel Xeon), summing to 8.0 min.", "r²SCAN single point, 6 runs: from 12 s (12 atoms, 1,071 k-points) to 2.5 min (60 atoms, 51 k-points, cell with vacuum) on 16 vCPUs, summing to 7.1 min.", "r²SCAN single point, 4 runs: from 24 s (6 atoms, 2,023 k-points) to 62 s (12 atoms, 289 k-points, cell with vacuum) on 4 vCPUs (Intel Xeon), summing to 3.0 min.", "Together these used 5.4 vCPU-hours.", "These runs were for 5 cuts of its faces together."]}}